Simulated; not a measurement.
{"formula": "YCrB4", "space_group": "Pbam", "property": "electric field gradients and quadrupole couplings", "method": {"name": "r²SCAN", "program": "dft", "known_error": "In our tests on 74 crystals, none a known magnet or with a U, 83 quadrupole couplings lay typically 10% from the measured ones, but small ones can be far off, and in four salts with nearly degenerate d orbitals Fe's Mössbauer splittings were mostly 1.6 to 3 times too large."}, "notes": ["The gradients are for atoms at rest. Vzz is the tensor's principal value of largest size. A coupling is the size of eQVzz/h, for the isotope's tabulated quadrupole moment Q (Stone, IAEA, INDC(NDS)-0833, 2021). A site's number counts its element's sites in the structure's order.", "The gradients are those of the magnetic state, whose order, uneven filling of the orbitals or slight distortion can give a site a gradient or an asymmetry that the structure's symmetry forbids. Where it makes a site's atoms differ, the largest is given. An NQR line leaves out the hyperfine field of that order, which would split it.", "The remaining notes are on the crystal's structure and ground state.", "r²SCAN can give a metal moments that are too large, or that the real one lacks, and can choose the wrong order."], "caution": "Some of these results are doubtful; see the notes after them.", "values": {"sites": {"Y": {"Vzz_1e21_V_per_m2": -2.71, "asymmetry": 0.79}, "Cr": {"Vzz_1e21_V_per_m2": 2.39, "asymmetry": 0.57, "isotope": "53Cr", "quadrupole_coupling_size_MHz": 8.66, "highest_NQR_line_MHz": 4.55}, "B1": {"Vzz_1e21_V_per_m2": -0.54, "asymmetry": 0.99, "isotope": "11B", "quadrupole_coupling_size_MHz": 0.528, "highest_NQR_line_MHz": 0.304}, "B2": {"Vzz_1e21_V_per_m2": 0.6, "asymmetry": 0.4, "Vzz_axis": "along c", "isotope": "11B", "quadrupole_coupling_size_MHz": 0.591, "highest_NQR_line_MHz": 0.303}, "B3": {"Vzz_1e21_V_per_m2": 0.59, "asymmetry": 0.95, "Vzz_axis": "along c", "isotope": "11B", "quadrupole_coupling_size_MHz": 0.576, "highest_NQR_line_MHz": 0.329}, "B4": {"Vzz_1e21_V_per_m2": -0.39, "asymmetry": 0.21, "Vzz_axis": "towards a neighbouring B", "isotope": "11B", "quadrupole_coupling_size_MHz": 0.383, "highest_NQR_line_MHz": 0.193}}}, "structure": {"cell": {"a": 5.942, "b": 11.489, "c": 3.458}, "sites": [["Y", "4g", 0.1239, 0.1512, 0], ["Cr", "4g", 0.1262, 0.4173, 0], ["B", "4h", 0.0251, 0.691, 0.5], ["B", "4h", 0.113, 0.5465, 0.5], ["B", "4h", 0.1377, 0.9678, 0.5], ["B", "4h", 0.2179, 0.8155, 0.5]], "relaxed_in": "r²SCAN", "starting_structure": "a measured one from the Crystallography Open Database"}, "ground_state": {"method": "r²SCAN", "program": "dft", "energy_above_hull_meV_per_atom": 0, "magnetic_order": "antiferromagnetic"}, "notes_on_the_results": {"notes": ["By Löwdin's projections, B1's p orbital along the axis of Vzz holds 0.88 electrons, and the two across it 0.86 each on average; B2's p orbital along the axis of Vzz holds 0.90 electrons, and the two across it 0.87 each on average; B3's p orbital along the axis of Vzz holds 0.87 electrons, and the two across it 0.86 each on average. These counts move charge from anions to cations, so they compare only between sites with like neighbours, and to about 0.03 electron. In our tests an imbalance of under 0.2 electron followed the gradient poorly.", "At Y and Cr, a coarser mesh of k-points may change the gradient by up to a quarter, or by 0.04 × 10²¹ V/m² where it is small.", "Where the asymmetry is near 1, Vzz's sign and axis say little."]}, "run_times": {"this_property": ["r²SCAN single point with electric field gradients, 2 runs (24 atoms, spin-polarised): 79 s (360 k-points) and 95 s (756 k-points) on 16 vCPUs.", "r²SCAN single point (24 atoms, 360 k-points, spin-polarised): 58 s on 16 vCPUs (AMD EPYC).", "Together these used 62 vCPU-minutes."]}}